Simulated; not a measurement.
{"formula": "YNbPd2Sn2", "space_group": "Pmn2_1", "property": "Mössbauer parameters", "of": {"nucleus": "119Sn"}, "method": {"name": "r²SCAN", "program": "dft", "known_error": "In our tests its isomer shifts missed 27 measured ones by 0.12 mm/s on average, and its splittings were typically a quarter off, and too large for tin(II)."}, "notes": ["The parameters are for atoms at rest. Velocities are for the γ ray of 23.87 keV. The splitting has the sign of eQVzz, for the excited level's tabulated quadrupole moment Q of −132 mb (Stone, IAEA, INDC(NDS)-0833, 2021). A site's number counts its element's sites in the structure's order.", "The isomer shift is against CaSnO₃ or SnO₂, from the density at the nucleus by a straight line that is fitted to the measured shifts of 27 sites. How well it ranks similar crystals hasn't been tested.", "Spin–orbit coupling is left out, which can move the gradients at and beside Sn. In our tests it moved some heavy elements' by next to nothing, and Bi's in Bi₂Se₃ by over half.", "Where the asymmetry is near 1, the signs and Vzz's axis say little.", "The remaining notes are on the crystal's structure and ground state.", "In an intermetallic compound, boride, carbide or silicide of a transition metal, the gap in r²SCAN can be too wide as well as too narrow."], "values": {"sites": {"Sn1": {"isomer_shift_mm_per_s": 1.65, "quadrupole_splitting_mm_per_s": -0.15, "Vzz_1e21_V_per_m2": 1.83, "asymmetry": 0.36, "Vzz_axis": "at 19° to its shortest bond (to Pd)"}, "Sn2": {"isomer_shift_mm_per_s": 1.59, "quadrupole_splitting_mm_per_s": 0.24, "Vzz_1e21_V_per_m2": -2.55, "asymmetry": 0.89, "Vzz_axis": "at 55° to its shortest bond (to Pd)"}}, "mean_isomer_shift_mm_per_s": 1.62}, "structure": {"cell": {"a": 4.498, "b": 9.052, "c": 6.425}, "sites": [["Y", "2a", 0, 0.1219, 0], ["Nb", "2a", 0, 0.6238, 0.0054], ["Pd", "2a", 0, 0.3886, 0.2633], ["Pd", "2a", 0, 0.8554, 0.2385], ["Sn", "2a", 0, 0.1334, 0.4929], ["Sn", "2a", 0, 0.6206, 0.5158]], "relaxed_in": "r²SCAN", "starting_structure": "a calculated one from the Open Quantum Materials Database"}, "ground_state": {"method": "r²SCAN", "program": "dft", "energy_above_hull_meV_per_atom": 30, "magnetic_order": "none"}, "notes_on_the_results": {"notes": ["By Löwdin's projections, Sn1's valence shell holds 1.36 s and 3.12 p electrons, of which the p orbital along the axis of Vzz holds 1.03 electrons, and the two across it 1.04 each on average; Sn2's valence shell holds 1.35 s and 3.06 p electrons, of which the p orbital along the axis of Vzz holds 1.03 electrons, and the two across it 1.01 each on average. These counts move charge from anions to cations, so they compare only between sites with like neighbours, and to about 0.03 electron. In our tests an imbalance of under 0.2 electron followed the gradient poorly. In a few test crystals an s electron was worth about +3.6 mm/s of shift, and a p electron −0.4."]}, "run_times": {"this_property": ["r²SCAN single point with electric field gradients (12 atoms, 140 k-points): 34 s on 4 vCPUs (AMD EPYC).", "r²SCAN single point (12 atoms, 140 k-points): 45 s on 4 vCPUs (AMD EPYC).", "Together these used 5.3 vCPU-minutes."]}}